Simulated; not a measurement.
{"formula": "Ru5Ir", "space_group": "Cm", "property": "Bader charges", "method": {"name": "r²SCAN, with Bader's analysis of the density", "program": "our DFT code", "known_error": "In our tests on over 100 crystals, our DFT code's and VASP's mean charges of an element differed by 0.01 e in the median, and by about 0.3 e at most, in perchlorates, where our DFT code's match a calculation with all the electrons."}, "notes": ["Sites are numbered by element in the order of the structure's list, and are given only where an element's atoms differ by 0.05 e or more.", "A Bader charge is not an oxidation state: in a salt it's usually smaller, and in an alloy it also counts how the atoms share the space.", "Our own script averages the atoms' charges, and gives any maximum of the density on a bond between two like atoms of a non-metal or metalloid to those atoms.", "Electrons between the atoms, as in an electride, count as an atom's unless the density has a maximum there.", "The values leave out spin–orbit coupling."], "caution": "The crystal's structure or ground state is in some doubt; see the notes after the results.", "structure": {"cell": {"a": 9.759, "b": 2.709, "c": 6.353, "beta": 103.58}, "sites": [["Ru", "2a", 0, 0, 0], ["Ru", "2a", 0.0551, 0, 0.6084], ["Ru", "2a", 0.334, 0, 0.6642], ["Ru", "2a", 0.3898, 0, 0.2795], ["Ru", "2a", 0.6667, 0, 0.334], ["Ir", "2a", 0.7227, 0, 0.9439]], "relaxed_in": "r²SCAN", "starting_structure": "a calculated one from the Alexandria database"}, "values": {"mean_charges_e": {"Ru": 0.07, "Ir": -0.35}, "charges_of_unlike_sites_e": {"Ru1": 0.1, "Ru2": 0.07, "Ru3": 0.07, "Ru4": 0.07, "Ru5": 0.05}, "mean_basin_volumes_Å3": {"Ru": 13.3, "Ir": 15.1}}, "ground_state": {"method": "r²SCAN", "program": "our DFT code", "energy_above_hull_meV_per_atom": 6, "magnetic_order": "none"}, "notes_on_the_results": {"notes": ["The remaining notes are on the crystal's structure and ground state.", "Another structure of this formula, one from Alexandria in space group P-62m, lies 6 meV per atom below the crystal."]}, "run_times": {"this_property": ["Our DFT code, r²SCAN single point with Bader charges (6 atoms, 1,152 k-points): 1.7 min on 4 vCPUs (Intel Xeon)."]}}